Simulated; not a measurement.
{"material": "amorphous Sn₅₈Ga₂₅Zn₁₇ oxide", "family": "amorphous oxide semiconductors", "design": {"base": "Sn", "second": "Zn", "second_percent": 17, "third": "Ga", "third_percent": 25, "fourth": null, "fourth_percent": 0}, "nominal_atomic_percent": {"Ga": 9.24, "O": 63.03, "Sn": 21.44, "Zn": 6.28}, "method": "The learned potential PET-MAD-S 1.6 cooled 6 melts of about 100 atoms (starting temperature 3300 to 3600 K) at 73 to 80 K/ps, with its pressure corrected to DFT's, to 45% of their starting temperature, and then to 300 K in a few ps. r²SCAN+rVV10 then relaxed each glass's atoms and volume at 0 K. Springs kept the hot anions from pairing. So fast a quench leaves more disorder than a real glass has, and the composition may really crystallise or unmix. VASP then calculated the cells in r²SCAN+rVV10 at one k-point, without spin. A cell counts as relaxed if no force is over 0.15 eV/Å. A learned potential proposes how the ions follow a strain or a field, and directions in which it slides are pinned. That can leave one cell's modulus a fifth too high. The moduli are Voigt's averages, an upper bound. Neighbours are counted within 1.32 times the cation's usual distance to its three nearest anions, and their means are over the cations. The mean bond length averages each kind of bond's median. The formation energy is from the elements' crystals and molecules, whose runs had their own cutoff and k-meshes, with no correction. The electrons' responses are plain r²SCAN's. ε∞ is from our DFT code, by perturbation theory on a 3×3×3 mesh, with the cells as VASP had relaxed them. The ions' part of κ is VASP's, with Born charges from a finite field at one k-point. The spectrum is VASP's, of independent electrons on a 3×3×3 mesh, with the empty bands raised by HSE06's shift. Tauc's line is fitted where α is 30,000 to 200,000 per cm, and no gap is given where it ends well below the cells' lowest transitions. The index is at 633 nm, from our DFT code's ε∞, with that spectrum's dispersion.", "check_against_measurements": {"summary": "Against measurements on dense films and bulk glasses of oxides and oxynitrides, this method's mean error, and its root-mean-square error in a change, were: density 1% low and 5% (45 cases); Young's modulus 18% low and 21% (29 cases); index 1% high and 3% (34 cases); dielectric constant κ 3% low and 37% (76 cases); Tauc gap 13% low and 23% (31 cases, and 1 with no value). Over amorphous materials of all sorts, they were 1% high and 2% for 50 bond lengths, and 1% high and 13% for 53 coordination numbers. No formation energy or thermal conductivity was compared. Those cases had ε∞ from VASP's finite field at one k-point, so the index and κ with our DFT code's ε∞ haven't been compared with measurements.", "properties": {"density": {"bar": "met", "least_change_taken_as_resolved": "12%"}, "Young's modulus": {"bar": "missed, with an error in a change of 21% (23% among films), against a bar of 11% and 64% for predicting no change", "least_change_taken_as_resolved": "26%"}, "refractive index": {"bar": "missed, with an error in a change of 4.1% among films, against a bar of 3.5% and 19% for predicting no change", "least_change_taken_as_resolved": "7%"}, "dielectric constant κ": {"bar": "missed, with an error in a change of 37% (45% among films), against a bar of 15% and 90% for predicting no change", "least_change_taken_as_resolved": "57%"}, "mean bond length": {"bar": "missed, with an error in a change of 2.7% among films, against a bar of 2% and 22% for predicting no change", "least_change_taken_as_resolved": "4%"}, "mean coordination number": {"bar": "missed, with an error in a change of 13% (15% among films), against a bar of 10% and 69% for predicting no change", "least_change_taken_as_resolved": "17%"}}}, "density_g_per_cm3": {"mean": 6.168, "standard_error": 0.042, "cells": 6}, "youngs_modulus_gpa": {"mean": 122.459, "standard_error": 3.988, "cells": 6}, "refractive_index": {"mean": 2.084, "standard_error": 0.011, "cells": 4}, "static_dielectric_constant": {"mean": 13.38, "standard_error": 0.734, "cells": 4}, "mean_coordination": {"mean": 5.372, "standard_error": 0.046, "cells": 6}, "mean_bond_length_angstrom": {"mean": 2.024, "standard_error": 0.004, "cells": 6}, "formation_energy_ev_per_atom": {"mean": -1.777, "standard_error": 0.01, "cells": 6}, "reuss_lower_bound_on_youngs_modulus_gpa": 112.076, "neighbours": {"Ga": {"O": {"number": 4.768, "median_distance_angstrom": 1.919}}, "O": {"Ga": {"number": 0.703, "median_distance_angstrom": 1.919}, "Sn": {"number": 1.984, "median_distance_angstrom": 2.065}, "Zn": {"number": 0.466, "median_distance_angstrom": 2.008}}, "Sn": {"O": {"number": 5.845, "median_distance_angstrom": 2.065}}, "Zn": {"O": {"number": 4.658, "median_distance_angstrom": 2.008}}}, "notes_on_the_results": {"remarks": ["HSE06's highest filled and lowest empty levels at Γ, which may be a defect's, lie 2.40, 2.19, 2.64, 2.28 eV apart in the cells. It puts the six levels on each side of the gap 1.18 eV further apart, on average, than r²SCAN does.", "No Tauc gap is given, since the fitted line ends below the cells' lowest transitions.", "The cells' own indices are 2.086, 2.106, 2.054, 2.090, and those cells' mean density is 6.131 g/cm³."]}, "run_times": ["r²SCAN response to a field in our DFT code, 4 runs (97 to 103 atoms): 28 to 31 s each on one H100."]}